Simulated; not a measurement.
{"property": "energy of a planar fault", "host": "Zr", "host_structure": "hcp", "fault": "I1 stacking fault on (0 0 0 1)", "series": ["The I1 stacking fault on (0 0 0 1) in hcp crystals", "Planar faults in hcp Zr"], "definition": "The energy is the excess over the perfect crystal, for each unit of the fault's area.", "method": "r²SCAN, with plane waves and PAW, in a periodic cell of 9 atoms with no vacuum, and one fault in its 23 Å. The stacking defines the structure, so none was searched for. The atoms and the cell relaxed along the normal, keeping the threefold symmetry. The plane waves faded out smoothly about a cutoff of 300 eV, with Gaussian smearing of 0.2 eV, and energies are taken to zero width. It was relaxed on 19×19×3 (generalised) k-points, and its energy is on 34×34×5 (generalised). The DFT code's search for lower electronic states ran on each final structure, and included magnetic ones. PBEsol, RPBE and LDA repeated it as single points on r²SCAN's structures, at 300, 300 and 300 eV. The structures were scaled by 0.986 for PBEsol, 1.007 for RPBE and 0.976 for LDA, which brings the pure host to that functional's own volume. There is no spin–orbit coupling, and no vibration or temperature. Neighbours are listed out to 3.89 Å, or to 1.22 times the nearest one's distance if that is more.", "known_errors": "Against measured intrinsic faults in eight fcc metals, three of them from compilations, the median error was 7% (11 mJ/m²) in r²SCAN, 9% in PBEsol and 21% in RPBE. Other stackings weren't checked, nor any hcp metal but Co. Cells half as long again moved 14 faults' energies by 1.2 mJ/m² (0.5%) on average, and at most by 9 (2.5%). A metal's expansion is an estimate, corrected by the finer mesh's stress and a guessed stiffness, and can differ by 0.05 Å from its relaxed structure's.", "fault_energy_mJ_per_m2": {"r2SCAN": 175, "PBEsol": 157, "RPBE": 150, "LDA": 151}, "agreement": "The methods agree on the sign. They span 25, or 16% of their mean size.", "at_the_fault_r2SCAN": {"energy_for_each_cell_of_the_plane_meV": 99.5, "area_of_that_cell_ang2": 9.12, "on_the_coarser_mesh_mJ_per_m2": 174, "expansion_along_the_normal_ang": 0.03, "before_relaxing_mJ_per_m2": 177, "layers_by_cubic_or_hexagonal_stacking": "hhhhchhhh", "nearest_inequivalent_atoms": [{"element": "Zr", "height_ang": -5.18, "stacking": "hexagonal", "neighbours_ang": "3 Zr at 3.179, 3 Zr at 3.202, 6 Zr at 3.245"}, {"element": "Zr", "height_ang": -2.58, "stacking": "hexagonal", "neighbours_ang": "3 Zr at 3.189, 3 Zr at 3.202, 6 Zr at 3.245"}, {"element": "Zr", "height_ang": 0.0, "stacking": "cubic", "neighbours_ang": "6 Zr at 3.189, 6 Zr at 3.245"}]}, "perfect_crystal_r2SCAN": {"space_group": "P6_3/mmc (194)", "unstrained_cell_to_which_the_indices_refer": {"a_ang": 3.245, "b_ang": 3.245, "c_ang": 5.155, "alpha": 90.0, "beta": 90.0, "gamma": 120.0}, "bulk_modulus_at_fixed_shape_and_sites_GPa": 95, "atoms": [{"element": "Zr", "neighbours_ang": "6 Zr at 3.186, 6 Zr at 3.245"}]}, "structure_r2SCAN": {"space_group": "R-3m (166)", "cell_ang": [[3.245, 0.0, 0.0], [1.622, 2.81, 0.0], [-1.622, 0.937, 23.231]], "atoms_ang": ["Zr 0.000 0.000 -0.015", "Zr 3.245 1.873 2.564", "Zr 1.622 2.810 5.132", "Zr 3.245 1.873 7.730", "Zr 1.622 2.810 10.310", "Zr 1.622 0.937 12.891", "Zr 1.622 2.810 15.488", "Zr 1.622 0.937 18.057", "Zr 1.622 2.810 20.636"]}, "run_times": ["r²SCAN relaxation of the perfect crystal, in the DFT code (2 atoms): 15 s on 8 vCPUs (AMD EPYC).", "r²SCAN relaxation of a fault, with single points of it and of the perfect crystal, in the DFT code (9 atoms): 212 s on 16 vCPUs (AMD EPYC 9755).", "PBEsol search for the perfect crystal's volume, in the DFT code (2 atoms): 27 s on 8 vCPUs (Intel Xeon).", "PBEsol single points on r²SCAN's structures, in the DFT code (9 atoms): 76 s on 16 vCPUs (AMD EPYC 9755).", "RPBE search for the perfect crystal's volume, in the DFT code (2 atoms): 25 s on 8 vCPUs (Intel Xeon).", "RPBE single points on r²SCAN's structures, in the DFT code (9 atoms): 94 s on 16 vCPUs (Intel Xeon 6975P-C).", "LDA search for the perfect crystal's volume, in the DFT code (2 atoms): 25 s on 8 vCPUs (Intel Xeon).", "LDA single points on r²SCAN's structures, in the DFT code (9 atoms): 87 s on 16 vCPUs (AMD EPYC 9755)."]}